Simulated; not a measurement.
{"formula": "Pa2PoO7", "space_group": "R-3m", "property": "relaxed structure and formation energy", "method": {"name": "r²SCAN", "program": "dft", "known_error": "On compounds of Pa to Cm in our tests, with or without rVV10, it missed over 50 measured formation enthalpies by 0.07 to 0.08 eV per atom and 147 volumes by 2.2% on average."}, "notes": ["A learned potential took the relaxation's first steps, and DFT finished it. No distortion of lower symmetry was looked for, except any that an order of spins or orbitals brings, so the crystal may be unstable against one.", "The values with spin–orbit coupling rest on a further run, with no atom moved. All the others leave it out. With Pa to Cm we haven't tested the coupling's effect on the formation energy against measurement, and it can differ much between functionals and between programs.", "The hull is built from a list of measured and predicted phases of these elements, in the same method. Most of those were relaxed by a learned potential and then loosely by DFT, which in a few left the potential's cell as it was.", "In our tests the cohesive energies of Th to Cm missed by up to 1 eV per atom.", "Without spin–orbit coupling, which lowers free atoms of Tl, Pb, Bi and Po, the cohesive energy is too high.", "The density takes Po's mass number as 209.", "A label such as O1 counts that element's sites, in the structure's order.", "Our list of phases has no other structure of this formula, so none was compared.", "Nearly all the compounds of Po from which the hull is built are copies of like elements' compounds, so a missing competing phase is likelier than usual.", "Few compounds of Pa have been made, so a missing competing phase is likelier than usual.", "Where empty 5f levels set the gap, that in r²SCAN can be far narrower than a hybrid functional's, and we haven't tested it against measurement.", "With spin–orbit coupling a gap in r²SCAN is usually too narrow, so it needn't be nearer the real one than the gap without."], "structure": {"cell": {"a": 3.861, "c": 31.448}, "sites": [["Pa", "6c", 0, 0, 0.4336], ["Po", "3a", 0, 0, 0], ["O", "3b", 0, 0, 0.5], ["O", "6c", 0, 0, 0.0737], ["O", "6c", 0, 0, 0.2207], ["O", "6c", 0, 0, 0.358]], "relaxed_in": "r²SCAN", "before_relaxation": {"source": "a guess, made by putting other elements into another crystal's structure, with its cell estimated from like compounds, by learned potentials and a fit to DFT's volumes", "space_group": "R-3m", "cell": {"a": 3.872, "c": 31.438}, "sites": [["Pa", "6c", 0, 0, 0.4334], ["Po", "3a", 0, 0, 0], ["O", "3b", 0, 0, 0.5], ["O", "6c", 0, 0, 0.0736], ["O", "6c", 0, 0, 0.2208], ["O", "6c", 0, 0, 0.359]]}}, "values": {"formation_energy_eV_per_atom": -2.995, "energy_above_hull_meV_per_atom": 25, "cohesive_energy_eV_per_atom": 6.48, "band_gap_eV": 3.31, "gap_is_direct": false, "least_direct_gap_eV": 3.43, "density_g_per_cm3": 9.61, "volume_Å3_per_atom": 13.53, "magnetic_order": "none", "formation_energy_with_spin_orbit_eV_per_atom": -2.94, "band_gap_with_spin_orbit_eV": 2.3, "least_direct_gap_with_spin_orbit_eV": 2.67, "dimensions_of_bonding": 3, "is_polar": false, "nearest_neighbours_Å": {"Pa–O": 2.09, "Po–O": 2.32}, "neighbours": {"Pa": "8 O (1 at 2.09, 3 at 2.26 and 4 at 2.38 Å) [PaO₈ cube]", "Po": "8 O (2 at 2.32 and 6 at 2.36 Å) [PoO₈ cube]", "O1": "2 Pa at 2.09 Å (180° apart)", "O2": "1 Po at 2.32 Å and 3 Pa at 2.38 Å", "O3": "3 Pa at 2.26 Å", "O4": "3 Po at 2.36 Å and 1 Pa at 2.38 Å"}, "shortest_distances_of_other_pairs_Å": {"Pa–Pa": 3.86, "Po–Po": 3.86, "Pa–Po": 3.86}, "lowest_mixture_of_other_formulas": [{"formula": "Pa2O5", "space_group": "R-3m", "share_of_atoms": 0.7, "formation_energy_eV_per_atom": -3.848, "structure_is_from": "our own calculations"}, {"formula": "PoO2", "space_group": "Pbca", "share_of_atoms": 0.3, "formation_energy_eV_per_atom": -1.09, "structure_is_by_analogy": true}], "energy_above_that_mixture_meV_per_atom": 25}, "notes_on_the_results": {"notes": ["Through its 8 O, Pa shares edges with 6 Pa and 3 Po, and a corner with 1 Pa. Through its 8 O, Po shares edges with 6 Pa and 6 Po.", "The formation energy is relative to tetragonal Pa, simple cubic Po and O₂ molecules.", "The PoO₂ in the mixture lies 73 meV per atom below a measured form, which is in space group Fm-3m (COD 1534201).", "The relaxed crystal is itself among the listed phases, one built by analogy with a form of CePa₂O₇.", "Polonium and protactinium have no stable isotopes, so this crystal is radioactive.", "No moments survive from a start with parallel spins.", "The band gap is indirect, from a point near k = (0.16, 0.16, 0) to a point near k = (0.42, 0.16, 0.4). The least direct gap lies at a point near k = (0.18, 0.18, 0). Here k is in the reciprocal axes of the conventional cell."]}, "run_times": {"relaxation_and_ground_state": ["The learned potential PET-MAD, first guess at the structure, which DFT may not use (10 atoms): 16 s on 4 vCPUs (AMD EPYC).", "r²SCAN single point, 3 runs (10 atoms): from 5 s (64 k-points) to 13 s (432 k-points) on 4 vCPUs (AMD EPYC), summing to 30 s.", "r²SCAN relaxation (10 atoms, 100 k-points, 7 steps): 24 s on 4 vCPUs (AMD EPYC).", "r²SCAN single point with band energies, 2 runs (10 atoms, 100 k-points): 7 s (bands at 30 k-points) and 9 s (bands at 61 k-points) on 4 vCPUs (AMD EPYC).", "r²SCAN+SOC single point with band energies (10 atoms, 64 k-points, bands at 11 k-points): 32 s on 4 vCPUs (AMD EPYC).", "r²SCAN+SOC single point with band energies (10 atoms, 64 k-points, with a search for the band edges over many further k-points): 3.4 min on 16 vCPUs (Intel Xeon).", "Together these used 62 vCPU-minutes."]}}